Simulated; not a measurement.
{"formula": "AgCuCdSiSe4", "space_group": "I-4", "property": "elastic stiffness", "method": {"name": "r²SCAN, from the stresses under strains of about 1% with the atoms relaxed, at 0 K", "program": "dft", "known_error": "In our tests of r²SCAN on semiconductors and insulators without moments, the bulk modulus was typically 6% from the measured one (167 crystals), and the shear modulus 4%, mostly too high (57)."}, "notes": ["The constants are the independent ones, in Voigt's notation, with x along a and y in the plane of a and b.", "The first three moduli are a polycrystal's, as Hill's means of Reuss's and Voigt's bounds, and they give the sound speeds and the Debye temperature. The hydrostatic bulk modulus is a single crystal's, in the limit of zero pressure. The minimum conductivity is Cahill's estimate of what vibrations alone would carry in the same solid fully disordered, at high temperature, and isn't the crystal's.", "An elastically stable crystal can still have unstable vibrations.", "The remaining notes are on the crystal's structure and ground state.", "r²SCAN puts Cu's and Ag's filled d levels too high, so such a compound's gap is typically 0.6 to 1.1 eV too narrow, and can close."], "structure": {"cell": {"a": 5.832, "c": 11.269}, "sites": [["Ag", "2a", 0, 0, 0], ["Cu", "2b", 0, 0, 0.5], ["Cd", "2c", 0, 0.5, 0.25], ["Si", "2d", 0, 0.5, 0.75], ["Se", "8g", 0.2054, 0.2622, 0.6265]], "relaxed_in": "r²SCAN", "starting_structure": "a calculated one from the Open Quantum Materials Database"}, "values": {"bulk_modulus_GPa": 60.9, "shear_modulus_GPa": 19.7, "young_modulus_GPa": 53.3, "poisson_ratio": 0.35, "elastically_stable": true, "elastic_constants_GPa": {"C11": 80.8, "C12": 54.6, "C13": 51.7, "C33": 72.2, "C44": 26.3, "C66": 27.3, "C16": -0.7}, "density_g_per_cm3": 5.44, "hydrostatic_bulk_modulus_GPa": 60.7, "bulk_modulus_bounds_GPa": [60.7, 61.1], "shear_modulus_bounds_GPa": [18.4, 21.0], "universal_anisotropy_index": 0.73, "bulk_over_shear_modulus": 3.09, "young_moduli_along_x_y_z_GPa": [36.7, 36.7, 32.7], "linear_compressibilities_along_x_y_z_per_TPa": [4.63, 4.63, 7.22], "longitudinal_sound_speed_km_per_s": 4.0, "transverse_sound_speed_km_per_s": 1.9, "mean_sound_speed_km_per_s": 2.14, "debye_temperature_K": 221, "minimum_lattice_thermal_conductivity_W_per_m_K": 0.52}, "ground_state": {"method": "r²SCAN", "program": "dft", "energy_above_hull_meV_per_atom": 12, "magnetic_order": "none"}, "run_times": {"this_property": ["r²SCAN relaxation in a fixed cell for the elastic constants, 5 runs (8 atoms, 245 k-points): from 10 s (2 steps) to 55 s (6 steps) on 16 vCPUs (AMD EPYC), summing to 3.0 min.", "r²SCAN single point for the elastic constants (8 atoms, 245 k-points): 19 s on 4 vCPUs (AMD EPYC).", "Together these used 48 vCPU-minutes."]}}